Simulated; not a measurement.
{"formula": "Dy3CuSiSe7", "space_group": "P6_3", "property": "elastic stiffness", "method": {"name": "r²SCAN, from the stresses under strains of about 1% with the atoms relaxed, at 0 K", "program": "our DFT code", "known_error": "In our tests of r²SCAN on semiconductors and insulators without moments, the bulk modulus was typically 6% from the measured one (167 crystals), and the shear modulus 4%, mostly too high (57)."}, "notes": ["The constants are the independent ones, in Voigt's notation, with x along a and y in the plane of a and b.", "The first three moduli are a polycrystal's, as Hill's means of Reuss's and Voigt's bounds, and they give the sound speeds and the Debye temperature. The hydrostatic bulk modulus is a single crystal's, in the limit of zero pressure. The minimum conductivity is Cahill's estimate of what vibrations alone would carry in the same solid fully disordered, at high temperature, and isn't the crystal's.", "An elastically stable crystal can still have unstable vibrations.", "With 4f held in the core, any softening from those electrons' order or their response to a strain is left out. In our tests on 19 such crystals of trivalent lanthanides, eight of them elements, the bulk modulus was typically 4% from the measured one.", "The remaining notes are on the crystal's structure and ground state.", "Dy is calculated as trivalent, with its 4f electrons held in the core, so their moment and levels are left out. Its PAW file is pslibrary's, regenerated with an added f projector that was set by agreement with VASP.", "r²SCAN puts Cu's and Ag's filled d levels too high, so such a compound's gap is typically 0.6 to 1.1 eV too narrow, and can close."], "structure": {"cell": {"a": 10.275, "c": 6.025}, "sites": [["Dy", "6c", 0.135, 0.3566, 0], ["Cu", "2a", 0, 0, 0.4453], ["Si", "2b", "1/3", "2/3", 0.5902], ["Se", "2b", "1/3", "2/3", 0.216], ["Se", "6c", 0.101, 0.2606, 0.4628], ["Se", "6c", 0.1006, 0.5778, 0.7431]], "relaxed_in": "r²SCAN", "starting_structure": "a calculated one from the Materials Project"}, "values": {"bulk_modulus_GPa": 61.0, "shear_modulus_GPa": 29.7, "young_modulus_GPa": 76.7, "poisson_ratio": 0.29, "elastically_stable": true, "elastic_constants_GPa": {"C11": 114, "C12": 38.7, "C13": 47.8, "C33": 67.5, "C44": 33.2}, "density_g_per_cm3": 6.82, "hydrostatic_bulk_modulus_GPa": 59.4, "bulk_modulus_bounds_GPa": [59.4, 62.6], "shear_modulus_bounds_GPa": [27.9, 31.5], "universal_anisotropy_index": 0.69, "bulk_over_shear_modulus": 2.05, "young_moduli_along_x_y_z_GPa": [79.7, 79.7, 37.5], "linear_compressibilities_along_x_y_z_per_TPa": [3.44, 3.44, 9.94], "longitudinal_sound_speed_km_per_s": 3.84, "transverse_sound_speed_km_per_s": 2.09, "mean_sound_speed_km_per_s": 2.33, "debye_temperature_K": 244, "minimum_lattice_thermal_conductivity_W_per_m_K": 0.55}, "measured": ["Measured: density 6.689 g/cm³ (hexagonal, calculated from X-ray cell)."], "ground_state": {"method": "r²SCAN", "program": "our DFT code", "energy_above_hull_meV_per_atom": 0, "magnetic_order_without_4f_moments": "none"}, "run_times": {"this_property": ["Our DFT code, r²SCAN relaxation in a fixed cell for the elastic constants, 5 runs (24 atoms, 45 k-points): from 44 s (3 steps) to 4.5 min (5 steps) on 16 vCPUs (Intel Xeon), summing to 11 min."]}}